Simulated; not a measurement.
{"formula": "Cd3Se2S", "space_group": "Cc", "property": "point defect", "of": {"defect": "Li on Cd's site", "site": ["Cd", "4a", 0, 0.0779, 0]}, "method": {"name": "HSE06 supercell at one k-point, with the atoms held where r²SCAN+rVV10 left them after a search in PBEsol, and corrected for its size", "program": "VASP 6.6.1, with our DFT code for the band gap and the permittivities, and pydefect 0.10.1 for the correction", "known_error": "Only two deep acceptors' levels were checked, which were 0.06 and 0.13 eV deeper than measured."}, "notes": ["This Li has no valence electron left to give once the defect's charge is −1, so at +1 the further holes are on the host's atoms, some of which may have formed a new bond. Only the nearest neighbours are listed, so longer bonds may be left out.", "The remaining notes are on the crystal's structure and ground state.", "The gap in r²SCAN+rVV10 is typically 20 to 30% too narrow, by our tests."], "caution": "Some of these results are doubtful; see the notes after them.", "values": {"host_band_gap_eV": 1.69, "stable_charges": [1, 0, -1], "transition_levels": [{"charges": "+1/0", "above_valence_band_eV": 0.06, "below_conduction_band_eV": 1.63}, {"charges": "0/-1", "above_valence_band_eV": 0.08, "below_conduction_band_eV": 1.61, "kind": "shallow acceptor"}]}, "structure": {"cell": {"a": 7.366, "b": 12.766, "c": 7.362, "beta": 109.42}, "sites": [["Cd", "4a", 0, 0.0779, 0], ["Cd", "4a", 0.0025, 0.2439, 0.5121], ["Cd", "4a", 0.0154, 0.4163, 0.0131], ["Se", "4a", 0.3802, 0.084, 0.1332], ["Se", "4a", 0.3814, 0.2524, 0.6327], ["S", "4a", 0.3809, 0.4185, 0.1338]], "relaxed_in": "r²SCAN+rVV10", "starting_structure": "a calculated one from the Alexandria database"}, "ground_state": {"method": "r²SCAN+rVV10", "program": "our DFT code", "energy_above_hull_meV_per_atom": 3, "magnetic_order": "none"}, "notes_on_the_results": {"notes": ["Charges from +1 to −1 were calculated, in a supercell of 48 atoms whose images lie 11.2 Å apart. There, at one mean-value k-point, away from Γ, VASP relaxed ten defect structures with PBEsol, and then, with r²SCAN+rVV10, the best at each charge that the defect held. A relaxation stops, often at its first step in the second functional, once it is predicted to gain under 4 meV more in the first or 8 meV in the second, and that gain is counted. One that runs out of steps may have up to 50 meV left. The size correction (after Kumagai and Oba) uses a static permittivity of 9.6. Of three sites it is on the one that is lowest at a charge of −1, by 0.04 and 0.05 eV in PBEsol. Its other charges were started only there, and on another site its levels may differ.", "VASP then ran HSE06 on three of the defect's structures and on the perfect cell, with the atoms held. Those are the states that were stable in r²SCAN or might become so, and the hybrid hasn't tested any other charge. The valence-band top is the perfect cell's highest level, moved by r²SCAN's step from its k-point to the true top, and the gap of 1.7 eV is HSE06's by our DFT code.", "As the Fermi level rises through the gap, the defect's charge goes from +1 to 0, then −1. (+1/0) lies 0.06 eV above the valence-band top and 1.63 eV below the conduction-band bottom. (0/−1) is shallow: no deeper state of its hole was found, and a hydrogen-like model with a calculated band mass of 0.54 free-electron masses binds it by roughly 0.079 eV.", "Counting from the valence-band top, the study from r²SCAN+rVV10's energies, in the same gap, has (0/−1) shallow, about 0.079 eV from the valence-band top by a hydrogen-like model.", "At a charge of −1, it has 2 S at 2.44 Å and 2 Se at 2.56 Å, where Cd had 2 S at 2.54 Å and 2 Se at 2.64 Å. At a charge of +1, it has 2 S at 2.42 Å and 2 Se at 2.43 Å, where Cd had 2 S at 2.54 Å and 2 Se at 2.64 Å, and lies 0.4 Å off the site, and 2 S atoms have moved 1.0 to 1.2 Å off their sites.", "In HSE06 some of the charge is in a band at a charge of 0, so that state is left out.", "These further numbers aren't settled. A state at a charge of 0 isn't counted, since some of the charge is in a band. If it is counted, then by HSE06's own states, at +1, 0 and −1, (0/−1) lies 0.22 eV above the valence-band top. The energy of so spread a hole depends on the cell. At its one k-point, the perfect crystal's highest filled level lies 0.08 eV below the valence-band top, and the hole gains up to 0.10 eV by exchange with itself.", "A shallow level's depth isn't the hybrid's own, since the model takes its mass and permittivity from the study in r²SCAN. The level (+1/0) lies so near the valence-band top that the charge +1 may not be stable."]}, "run_times": {"this_property": ["Our DFT code, r²SCAN single point, 2 runs (12 atoms): 14 s (3×3×3 k-mesh) and 37 s (5×5×5 k-mesh) on 4 vCPUs (AMD EPYC).", "Our DFT code, r²SCAN single point with band energies (12 atoms, 3×3×3 k-mesh, bands at 78 k-points): 16 s on 16 vCPUs (AMD EPYC).", "Our DFT code, r²SCAN single point with band energies, 2 runs (12 atoms): 17 s (4×4×4 k-mesh, bands at 4 k-points) and 18 s (3×3×3 k-mesh, bands at 11 k-points) on 4 vCPUs (AMD EPYC).", "Our DFT code, HSE06 single point with band energies (12 atoms, 60 k-points, bands at 1 k-point): 3.4 min on 16 vCPUs (AMD EPYC).", "Our DFT code, r²SCAN DFPT Γ-point phonons, permittivity and Born charges with their ground state (12 atoms, 80 k-points, 6×6×6 k-mesh for the density and further k-points of its own for the field's response): 5.8 min on 16 vCPUs (AMD EPYC).", "pydefect, finite-size charge corrections, 11 runs: 2 to 3 s each on 4 vCPUs, summing to 24 s.", "Its runs, timed or not, include those on the perfect crystal, and the semilocal search for the defect's structures."]}}